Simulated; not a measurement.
{"material": "amorphous SiO₂/largely crystalline HfO₂ with an oxide layer of 75% Be and 25% Ta", "family": "dipole layers between amorphous silica and largely crystalline hafnia", "design": {"dopant": "Be", "codopant": "Ta", "share": 25}, "added_cations_1e14_per_cm2": {"Be": 5.44, "Ta": 1.81}, "method": "Learned potentials made this structure. NEP89 quenched the two films, and PET-MAD relaxed them, and then, with every mass set to 25 u, melted the middle of the stack at 5000 K, held it at 3200 K for 4.5 ps, cooled it to 1400 K in 9 ps and then to 100 K, and relaxed it. r²SCAN at 500 eV (PAW, Γ point, dipole correction) then relaxed it for up to 12 steps, towards 0.12 eV/Å. Atoms tagged 0 stayed where the potentials put them, and those tagged 2 moved as one body. The undoped stacks' and crystalline oxides' values were calculated beforehand in the DFT code, with the same PAW files. A threshold shift is the vacuum step of a blank, which is the same stack with a layer of HfO₂, less this stack's.", "check_against_measurements": "This method missed its check: for six elements, differences between mean shifts were 0.32 V off, where 0.25 was allowed and predicting no change gives 0.44. That supports a large change's direction, and not its size. The other quantities are unchecked. No measured shift was compared for Be.", "limits": "There is no silicon channel, gate metal or fixed charge, and the layer was put at the interface by hand. The potentials have no explicit long-range electrostatics. PET-MAD's energies favour large dipoles more than r²SCAN's do, so it probably exaggerates differences between layers. The slab's free faces can set its gap. The melt's height is fixed by an assumed volume for each oxide, which the added thickness mostly repeats.", "note": "This is one small glass. Its step scatters from glass to glass by 0.6 to 1.2 V, depending on the layer, so only the mean of many is a prediction. A state's shares are as the DFT code divides it among the atoms, and another division would give other shares.", "zero_of_the_shifts": "The blank only adds HfO₂ to HfO₂, which should shift nothing, yet its vacuum step lies 0.26 ± 0.05 V from that of the stack with no layer, for an unknown cause. So the zero of these shifts is unsure by about that much, and those from the blank were mostly more negative than the measured ones.", "threshold_shift_of_all_cells_V": {"mean": 0.172, "standard_error": 0.075, "cells": 128, "mean_from_the_stack_with_no_layer": 0.437}, "r2SCAN": {"vacuum_step_hafnia_less_silica_eV": -1.774, "slab_gap_eV": 3.656, "highest_filled_state_shares": {"Si": 0.03, "O": 0.95, "Hf": 0.0, "Be": 0.02, "Ta": 0.0}, "lowest_empty_state_shares": {"Si": 0.0, "O": 0.43, "Hf": 0.57, "Be": 0.0, "Ta": 0.0}, "threshold_shift_V": 0.169, "largest_force_left_eV_per_angstrom": 0.084, "dopants": {"Be": {"effective_coordination_number": 3.08, "oxygen_bond_angstrom": 1.555, "share_of_its_oxygens_on_Si": 0.53, "share_of_its_oxygens_on_Hf": 0.35}, "Ta": {"effective_coordination_number": 4.52, "oxygen_bond_angstrom": 1.903, "share_of_its_oxygens_on_Si": 0.4, "share_of_its_oxygens_on_Hf": 0.5}}, "Si_O_Si_bridges": 39, "oxygens_on_one_Si": 17, "O_O_bonds": 0}, "structure_from_the_learned_potentials": {"cell_angstrom": [10.5, 10.5, 28.0], "elements": "Si Si O O Si O O Si O Si Si Si O O O O Si Si O O O O Si O O O O O Si O Si O O O O O Si O Si O Si O O O O O O O O O Si O Si Si Si Si O Si O O O O O Si Si O O O O O O Si O Hf O Hf O O O O O O O O O Hf O Hf Hf O O O O O O Hf Hf O Hf Hf O O O O O O Hf Hf O Hf Hf Hf O O Hf O Hf O O Hf O Hf O O Hf Hf O Hf O O O O O O Hf O O O O Hf O Hf O O O Be O O O Be O O Ta Be O Be O Ta Be O Be O O", "tags": "0110000100011010001011010101101001010110101110000001011100011110110101012221211111212112122112121111211222211121222122222222121122211122112211111111111111111111111", "positions_angstrom": [[4.136, 7.156, 6.205], [7.63, 0.382, 11.488], [4.295, 2.623, 12.719], [8.192, 3.64, 8.524], [0.783, 10.255, 5.857], [3.46, 0.611, 8.889], [5.888, 6.121, 8.424], [3.506, 7.892, 11.363], [10.328, 5.417, 7.802], [1.398, 2.364, 6.351], [1.23, 7.497, 5.776], [8.155, 7.687, 15.357], [8.664, 9.708, 11.0], [1.045, 3.868, 5.927], [3.051, 3.324, 10.499], [9.166, 0.664, 8.722], [3.33, 0.616, 7.282], [4.938, 7.411, 8.821], [6.632, 7.285, 14.9], [4.761, 0.127, 6.743], [6.13, 10.379, 11.281], [8.549, 9.025, 14.522], [5.347, 4.935, 7.402], [2.967, 0.864, 11.459], [4.253, 4.158, 8.311], [8.446, 8.067, 16.949], [7.31, 9.97, 6.958], [1.251, 6.391, 9.779], [9.218, 8.185, 10.772], [4.71, 5.647, 6.086], [8.525, 3.13, 10.08], [0.608, 2.029, 7.732], [0.932, 1.259, 5.222], [1.009, 0.418, 9.82], [3.703, 7.352, 7.764], [5.705, 4.063, 10.554], [5.804, 9.42, 7.026], [8.192, 4.356, 11.125], [0.124, 6.113, 15.462], [8.168, 1.87, 6.577], [0.016, 1.458, 9.117], [9.794, 10.191, 6.454], [5.776, 9.154, 16.516], [7.763, 1.82, 10.692], [2.433, 6.874, 12.009], [0.265, 6.257, 5.333], [1.03, 7.616, 7.406], [5.348, 8.243, 5.958], [2.071, 10.156, 6.876], [5.714, 8.797, 8.53], [7.937, 3.423, 6.95], [10.104, 2.708, 10.056], [8.584, 0.428, 7.2], [2.552, 0.068, 10.129], [4.351, 3.922, 9.866], [0.943, 6.677, 11.382], [6.418, 3.913, 6.773], [10.377, 4.962, 6.24], [2.784, 7.264, 5.348], [4.475, 7.076, 10.323], [0.196, 8.137, 11.492], [6.254, 5.1, 12.94], [1.039, 7.358, 15.124], [0.256, 6.779, 8.571], [2.932, 2.419, 11.897], [8.307, 7.002, 11.356], [2.973, 2.084, 6.652], [9.566, 7.737, 9.184], [0.846, 8.879, 5.006], [10.493, 5.534, 11.934], [8.918, 4.305, 5.995], [4.399, 2.567, 14.36], [3.623, 0.324, 22.93], [10.243, 7.322, 21.466], [6.109, 2.073, 21.166], [5.962, 4.669, 17.923], [6.107, 5.572, 21.174], [2.944, 1.826, 14.79], [4.966, 0.273, 19.401], [3.645, 8.797, 17.878], [2.274, 0.656, 18.607], [1.635, 2.898, 12.646], [0.858, 9.07, 21.174], [0.952, 1.89, 16.496], [0.855, 5.573, 21.18], [9.51, 5.361, 18.651], [8.577, 0.777, 16.392], [2.33, 2.073, 22.558], [2.496, 0.484, 16.349], [8.871, 3.821, 22.935], [8.832, 2.078, 20.971], [2.914, 9.338, 15.249], [6.325, 2.596, 18.119], [3.585, 2.079, 20.974], [4.21, 1.191, 16.9], [10.242, 3.822, 21.463], [0.687, 2.215, 18.46], [9.085, 6.416, 14.974], [1.054, 2.884, 14.531], [4.142, 1.955, 18.682], [6.108, 9.071, 21.171], [0.016, 5.772, 17.068], [4.606, 3.904, 19.401], [3.583, 9.07, 20.978], [3.621, 3.822, 22.933], [8.829, 5.571, 20.978], [2.329, 5.571, 22.563], [2.142, 9.049, 19.078], [4.375, 8.56, 12.521], [5.716, 9.184, 18.43], [2.329, 9.071, 22.562], [9.33, 8.982, 18.468], [8.872, 0.325, 22.925], [8.87, 7.322, 22.936], [7.578, 9.07, 22.559], [5.211, 7.435, 19.288], [10.246, 0.322, 21.458], [6.43, 3.821, 22.984], [3.58, 5.571, 20.976], [7.58, 2.073, 22.555], [3.62, 7.321, 22.931], [4.996, 0.323, 21.46], [6.432, 0.324, 22.984], [1.18, 3.82, 22.99], [2.752, 5.011, 19.11], [7.578, 5.571, 22.561], [0.53, 10.099, 14.99], [8.034, 1.538, 18.189], [1.183, 0.323, 22.984], [1.18, 7.324, 22.994], [6.43, 7.323, 22.987], [5.603, 10.125, 13.828], [9.968, 0.569, 19.151], [2.526, 3.186, 18.234], [4.992, 3.822, 21.459], [8.832, 9.068, 20.976], [4.181, 6.755, 14.667], [0.567, 4.121, 19.393], [0.858, 2.074, 21.171], [4.993, 7.32, 21.46], [4.222, 4.089, 14.865], [4.824, 8.634, 14.883], [2.382, 7.02, 19.099], [4.085, 5.722, 17.746], [7.573, 5.464, 18.541], [6.458, 0.869, 13.934], [9.898, 1.964, 14.106], [0.7, 9.158, 17.769], [0.666, 4.725, 14.84], [3.89, 7.204, 18.34], [6.484, 4.833, 16.07], [5.859, 2.021, 14.679], [9.298, 0.285, 14.737], [6.696, 4.569, 11.607], [2.81, 9.01, 10.394], [5.339, 9.75, 12.366], [9.29, 3.062, 18.107], [5.534, 5.495, 14.582], [9.02, 5.662, 11.595], [7.55, 10.087, 18.688], [1.435, 8.765, 15.018], [7.867, 0.687, 13.143], [9.933, 7.277, 19.366]]}, "structure_after_r2SCAN": {"cell_angstrom": [10.5, 10.5, 28.0], "elements": "Si Si O O Si O O Si O Si Si Si O O O O Si Si O O O O Si O O O O O Si O Si O O O O O Si O Si O Si O O O O O O O O O Si O Si Si Si Si O Si O O O O O Si Si O O O O O O Si O Hf O Hf O O O O O O O O O Hf O Hf Hf O O O O O O Hf Hf O Hf Hf O O O O O O Hf Hf O Hf Hf Hf O O Hf O Hf O O Hf O Hf O O Hf Hf O Hf O O O O O O Hf O O O O Hf O Hf O O O Be O O O Be O O Ta Be O Be O Ta Be O Be O O", "tags": "0110000100011010001011010101101001010110101110000001011100011110110101012221211111212112122112121111211222211121222122222222121122211122112211111111111111111111111", "positions_angstrom": [[4.136, 7.156, 6.205], [7.659, 0.411, 11.484], [4.341, 2.608, 12.685], [8.192, 3.64, 8.524], [0.783, 10.255, 5.857], [3.46, 0.611, 8.889], [5.888, 6.121, 8.424], [3.521, 7.914, 11.374], [10.328, 5.417, 7.802], [1.398, 2.364, 6.351], [1.23, 7.497, 5.776], [8.24, 7.784, 15.434], [8.685, 9.735, 10.993], [1.045, 3.868, 5.927], [3.073, 3.277, 10.481], [9.166, 0.664, 8.722], [3.33, 0.616, 7.282], [4.938, 7.411, 8.821], [6.72, 7.37, 14.961], [4.761, 0.127, 6.743], [6.153, 10.421, 11.305], [8.645, 9.11, 14.586], [5.347, 4.935, 7.402], [2.919, 0.86, 11.479], [4.253, 4.158, 8.311], [8.526, 8.176, 17.028], [7.31, 9.97, 6.958], [1.241, 6.384, 9.784], [9.231, 8.207, 10.761], [4.71, 5.647, 6.086], [8.545, 3.149, 10.075], [0.608, 2.029, 7.732], [0.932, 1.259, 5.222], [1.006, 0.398, 9.798], [3.703, 7.352, 7.764], [5.695, 4.113, 10.573], [5.804, 9.42, 7.026], [8.218, 4.39, 11.102], [0.229, 6.234, 15.531], [8.168, 1.87, 6.577], [0.017, 1.453, 9.112], [9.794, 10.191, 6.454], [5.862, 9.283, 16.547], [7.769, 1.85, 10.691], [2.451, 6.883, 12.002], [0.265, 6.257, 5.333], [1.03, 7.616, 7.406], [5.348, 8.243, 5.958], [2.071, 10.156, 6.876], [5.714, 8.797, 8.53], [7.937, 3.423, 6.95], [10.118, 2.704, 10.06], [8.584, 0.428, 7.2], [2.547, 0.069, 10.128], [4.366, 3.893, 9.859], [0.956, 6.693, 11.385], [6.418, 3.913, 6.773], [10.377, 4.962, 6.24], [2.784, 7.264, 5.348], [4.499, 7.112, 10.335], [0.211, 8.156, 11.475], [6.342, 5.181, 12.93], [1.109, 7.494, 15.159], [0.256, 6.779, 8.571], [2.953, 2.415, 11.902], [8.319, 7.034, 11.365], [2.973, 2.084, 6.652], [9.571, 7.744, 9.178], [0.846, 8.879, 5.006], [10.498, 5.572, 11.971], [8.918, 4.305, 5.995], [4.471, 2.626, 14.32], [3.802, 0.494, 22.994], [10.422, 7.491, 21.531], [6.288, 2.242, 21.231], [6.085, 4.796, 17.962], [6.285, 5.741, 21.238], [3.032, 1.896, 14.81], [5.122, 0.442, 19.46], [3.768, 8.971, 17.974], [2.395, 0.82, 18.694], [1.702, 2.968, 12.686], [1.036, 9.24, 21.239], [1.092, 2.038, 16.555], [1.034, 5.742, 21.244], [9.636, 5.54, 18.721], [8.69, 0.864, 16.408], [2.509, 2.242, 22.623], [2.601, 0.607, 16.413], [9.05, 3.99, 23.0], [9.011, 2.247, 21.035], [3.009, 9.443, 15.332], [6.441, 2.733, 18.153], [3.764, 2.249, 21.039], [4.294, 1.358, 16.964], [10.421, 3.992, 21.528], [0.789, 2.378, 18.508], [9.173, 6.504, 15.08], [1.136, 2.992, 14.572], [4.255, 2.106, 18.748], [6.286, 9.241, 21.236], [0.171, 5.928, 17.148], [4.75, 4.061, 19.46], [3.762, 9.24, 21.042], [3.8, 3.991, 22.997], [9.008, 5.741, 21.043], [2.508, 5.74, 22.628], [2.263, 9.218, 19.169], [4.379, 8.607, 12.53], [5.844, 9.347, 18.459], [2.507, 9.24, 22.626], [9.466, 9.144, 18.499], [9.05, 0.494, 22.99], [9.049, 7.491, 23.001], [7.756, 9.24, 22.624], [5.358, 7.612, 19.354], [10.424, 0.492, 21.522], [6.609, 3.99, 23.049], [3.759, 5.741, 21.041], [7.758, 2.242, 22.62], [3.799, 7.491, 22.996], [5.174, 0.492, 21.525], [6.611, 0.493, 23.049], [1.359, 3.99, 23.055], [2.919, 5.193, 19.171], [7.756, 5.74, 22.626], [0.625, 10.236, 15.032], [8.148, 1.68, 18.184], [1.361, 0.492, 23.049], [1.359, 7.494, 23.059], [6.608, 7.492, 23.052], [5.666, 10.168, 13.837], [10.087, 0.727, 19.191], [2.622, 3.366, 18.345], [5.171, 3.991, 21.524], [9.01, 9.238, 21.041], [4.263, 6.829, 14.686], [0.608, 4.265, 19.477], [1.036, 2.243, 21.236], [5.171, 7.489, 21.525], [4.297, 4.164, 14.783], [4.901, 8.706, 14.929], [2.524, 7.198, 19.211], [4.221, 5.909, 17.828], [7.698, 5.578, 18.572], [6.522, 0.914, 13.915], [9.97, 2.088, 14.162], [0.845, 9.321, 17.822], [0.766, 4.831, 14.929], [4.019, 7.392, 18.442], [6.516, 4.904, 16.091], [5.93, 2.081, 14.643], [9.379, 0.385, 14.737], [6.727, 4.627, 11.581], [2.808, 9.016, 10.402], [5.365, 9.774, 12.384], [9.409, 3.183, 18.086], [5.616, 5.574, 14.573], [9.031, 5.694, 11.606], [7.682, 10.235, 18.726], [1.525, 8.901, 15.079], [7.937, 0.733, 13.138], [10.066, 7.454, 19.427]]}, "run_times": ["melt and quench of 2 cells with the learned potential PET-MAD, 64 runs (163 atoms): 3,108 to 7,064 s each on 4 vCPUs (AMD EPYC).", "r²SCAN relaxation, 128 runs (163 atoms): 104 to 1,560 s each on 16 vCPUs (AMD EPYC, Intel Xeon).", "HSE06 single point, 4 runs (163 atoms): 369 to 661 s each on 16 vCPUs (AMD EPYC, Intel Xeon)."]}